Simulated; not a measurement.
{"material": "MoSi₂N₄ on ZrSeS", "family": "stacked monolayers of unlike semiconductors", "design": {"first": "ZrSeS", "second": "MoSi2N4"}, "what": "The band offsets of one monolayer on another. The barrier for an electron is the second sheet's conduction edge less the first's, and for a hole the first's valence edge less the second's. Where a sheet's two faces are of different elements, the one named last faces the other sheet. A polar sheet's free structure may be given either way up. No sheet's stability was tested. Structures are Cartesian, in Å.", "method": "Each free sheet is relaxed in r²SCAN+rVV10 within its structure type, after a rough relaxation in PBEsol. Its band edges against the vacuum are HSE06's, with r²SCAN's shift by spin–orbit coupling. A slightly strained common cell, relaxed in r²SCAN+rVV10, adds the dipole that joining makes. It stands for a twisted or incommensurate stack, on which the spacing and binding depend. The sheets' mixing of states and screening of each other are left out, as are excitons, and an alloy is one ordered cell. All is in VASP, without spin polarisation.", "check_against_measurements": {"summary": "No barrier for electrons was scored against a measurement in this family. Five between dichalcogenides of Mo, W or Pt were missed by 0.07 eV on average (Baranowski 2017, Li 2021, Catanzaro 2023, Zhao 2024, Zhang 2025). The one that was found for another sheet, from MoS₂ into BN, is converted from two measurements for holes that disagree (Xing 2020, Huberich 2026), and the calculation is 1.3 eV under their mean. The barrier for holes failed its check, mostly through doubtful measurements that it missed by up to 2.8 eV, as from WSe₂ into SnS₂ (Zribi 2019). It was 0.4 to 0.5 eV too small into BN from three dichalcogenides (Ulstrup 2019, Sushko 2020, Magorrian 2022), and 0.4 too large from MoSe₂ into PbI₂ (Xiao 2020). From WS₂ into GaS it is 0.97 eV, against 0.58 for stoichiometric GaS and 0.92 for a sulphur-poor film (Lu 2021). The least change below is a guess from those misses. No binding energy was checked.", "properties": {"barrier for electrons": {"bar": "unchecked", "least_change_taken_as_resolved": "0.6 eV"}}, "failed": {"barrier for holes": "an error in a change of 1.12 eV, against a bar of 0.35 and 1.07 for predicting no change, mostly through three doubtful measurements among nine"}}, "caution": "Some of these results are doubtful; see the notes after them.", "first": {"name": "ZrSeS", "formula": "ZrSeS", "structure_type": "octahedra, like CdI₂", "edges_against_the_facing_vacuum_eV": {"r2SCAN": {"valence": -6.17, "conduction": -5.092}, "HSE06": {"valence": -6.421, "conduction": -4.932}, "HSE06_with_spin_orbit_shift": {"valence": -6.305, "conduction": -4.929}}, "edges_in_this_cell's_zone": ["Γ", "M"], "gap_eV": 1.376, "least_direct_gap_eV": 1.981, "vacuum_rise_from_far_to_facing_side_eV": -0.084, "before_relaxing": {"symbols": ["S", "Zr", "Se"], "cell": [[3.6751, 0.0, 0.0], [-1.83755, 3.18273, 0.0], [0.0, 0.0, 17.151943]], "positions": [[-0.0, 2.12182, 7.0], [0.0, 0.0, 8.450097], [1.83755, 1.06091, 10.151943]]}, "relaxed": {"symbols": ["S", "Zr", "Se"], "cell": [[3.73564, 0.0, 0.0], [-1.86782, 3.235159, 0.0], [0.0, 0.0, 17.006284]], "positions": [[-0.0, 2.156773, 7.0], [-0.0, 0.0, 8.38677], [1.86782, 1.078386, 10.006284]]}}, "second": {"name": "MoSi2N4", "formula": "MoSi2N4", "structure_type": "seven planes, like MoSi₂N₄", "edges_against_the_facing_vacuum_eV": {"r2SCAN": {"valence": -5.444, "conduction": -3.516}, "HSE06": {"valence": -5.892, "conduction": -3.493}, "HSE06_with_spin_orbit_shift": {"valence": -5.893, "conduction": -3.497}}, "edges_in_this_cell's_zone": ["Γ", "K"], "gap_eV": 2.396, "least_direct_gap_eV": 2.538, "vacuum_rise_from_far_to_facing_side_eV": -0.0, "before_relaxing": {"symbols": ["N", "Si", "N", "Mo", "N", "Si", "N"], "cell": [[2.9484, 0.0, 0.0], [-1.4742, 2.553389, 0.0], [0.0, 0.0, 21.283563]], "positions": [[1.4742, 0.85113, 7.0], [0.0, 1.70226, 7.643982], [0.0, 1.70226, 9.463982], [0.0, 0.0, 10.641782], [0.0, 1.70226, 11.819581], [0.0, 1.70226, 13.639581], [1.4742, 0.85113, 14.283563]]}, "relaxed": {"symbols": ["N", "Si", "N", "Mo", "N", "Si", "N"], "cell": [[2.891217, 0.0, 0.0], [-1.445609, 2.503867, 0.0], [0.0, 0.0, 20.957404]], "positions": [[1.445609, 0.834622, 7.0], [0.0, 1.669245, 7.495911], [0.0, 1.669245, 9.231317], [0.0, -0.0, 10.478702], [0.0, 1.669245, 11.726088], [0.0, 1.669245, 13.461494], [1.445609, 0.834622, 13.957404]]}}, "alignment": "type II, with electrons in ZrSeS and holes in MoSi₂N₄, 1.07 eV apart", "barriers_from_first_into_second_eV": {"electron": 1.328, "hole": -0.308}, "stack": {"principal_strains": [[0.012, 0.012], [-0.0116, -0.0116]], "spacing_A": 3.282, "rigid_binding_meV_per_A2": 16.65, "rise_of_second_sheet_by_the_dipole_eV": -0.104, "before_relaxing": {"symbols": ["S", "Zr", "Se", "S", "Zr", "Se", "S", "Zr", "Se", "S", "Zr", "Se", "N", "Si", "N", "Mo", "N", "Si", "N", "N", "Si", "N", "Mo", "N", "Si", "N", "N", "Si", "N", "Mo", "N", "Si", "N", "N", "Si", "N", "Mo", "N", "Si", "N", "N", "Si", "N", "Mo", "N", "Si", "N", "N", "Si", "N", "Mo", "N", "Si", "N", "N", "Si", "N", "Mo", "N", "Si", "N"], "cell": [[7.560885, 0.0, 0.0], [-3.780443, 6.547919, 0.0], [0.0, 0.0, 27.158688]], "positions": [[-0.0, 2.18264, 10.006284], [0.0, 0.0, 8.619514], [1.890221, 1.091319, 7.0], [-1.890222, 5.456599, 10.006284], [-1.890221, 3.273959, 8.619514], [-0.0, 4.365279, 7.0], [3.780442, 2.18264, 10.006284], [3.780442, 0.0, 8.619514], [5.670663, 1.091319, 7.0], [1.890221, 5.456599, 10.006284], [1.890221, 3.273959, 8.619514], [3.780442, 4.365279, 7.0], [4.090442, 2.35264, 20.158688], [4.630505, 0.793611, 19.662777], [4.630505, 0.793611, 17.927371], [5.710632, 2.040834, 16.679986], [4.630505, 0.793611, 15.4326], [4.630505, 0.793611, 13.697194], [4.090442, 2.35264, 13.201284], [1.930189, 4.223474, 20.158688], [2.470252, 2.664445, 19.662777], [2.470252, 2.664445, 17.927371], [3.550379, 3.911668, 16.679986], [2.470252, 2.664445, 15.4326], [2.470252, 2.664445, 13.697194], [1.930189, 4.223474, 13.201284], [1.390126, 1.417223, 20.158688], [-1.850254, 6.406113, 19.662777], [-1.850254, 6.406113, 17.927371], [3.010316, 1.105417, 16.679986], [-1.850254, 6.406113, 15.4326], [-1.850254, 6.406113, 13.697194], [1.390126, 1.417223, 13.201284], [-0.230064, 6.094308, 20.158688], [0.309999, 4.535279, 19.662777], [0.309999, 4.535279, 17.927371], [1.390126, 5.782502, 16.679986], [0.309999, 4.535279, 15.4326], [0.309999, 4.535279, 13.697194], [-0.230064, 6.094308, 13.201284], [-0.770127, 3.288057, 20.158688], [-0.230064, 1.729028, 19.662777], [-0.230064, 1.729028, 17.927371], [0.850063, 2.976251, 16.679986], [-0.230064, 1.729028, 15.4326], [-0.230064, 1.729028, 13.697194], [-0.770127, 3.288057, 13.201284], [6.250695, 0.481806, 20.158688], [3.010315, 5.470696, 19.662777], [3.010315, 5.470696, 17.927371], [0.31, 0.17, 16.679986], [3.010315, 5.470696, 15.4326], [3.010315, 5.470696, 13.697194], [6.250695, 0.481806, 13.201284], [4.630505, 5.158891, 20.158688], [5.170568, 3.599862, 19.662777], [5.170568, 3.599862, 17.927371], [-1.31019, 4.847085, 16.679986], [5.170568, 3.599862, 15.4326], [5.170568, 3.599862, 13.697194], [4.630505, 5.158891, 13.201284]]}, "relaxed": {"symbols": ["S", "Zr", "Se", "S", "Zr", "Se", "S", "Zr", "Se", "S", "Zr", "Se", "N", "Si", "N", "Mo", "N", "Si", "N", "N", "Si", "N", "Mo", "N", "Si", "N", "N", "Si", "N", "Mo", "N", "Si", "N", "N", "Si", "N", "Mo", "N", "Si", "N", "N", "Si", "N", "Mo", "N", "Si", "N", "N", "Si", "N", "Mo", "N", "Si", "N", "N", "Si", "N", "Mo", "N", "Si", "N"], "cell": [[7.560885, 0.0, 0.0], [-3.780443, 6.547919, 0.0], [0.0, 0.0, 27.231087]], "positions": [[0.000214, 2.181747, 9.962282], [-0.000253, 0.000209, 8.599674], [1.889796, 1.091214, 7.0], [-1.889288, 5.456391, 9.961183], [-1.890391, 3.274658, 8.598357], [1e-05, 4.36511, 7.000424], [3.77877, 2.182501, 9.956683], [3.781016, 0.000233, 8.599959], [5.670903, 1.091588, 7.000185], [1.89055, 5.458457, 9.961664], [1.889917, 3.273073, 8.599015], [3.78031, 4.365556, 7.000394], [4.091162, 2.35247, 20.2306], [4.630525, 0.792989, 19.72297], [4.630557, 0.793883, 17.990852], [5.710935, 2.040828, 16.73588], [4.630821, 0.7929, 15.48068], [4.631054, 0.792698, 13.749882], [4.091912, 2.35319, 13.253149], [1.930169, 4.223771, 20.230724], [2.470912, 2.66531, 19.723361], [2.47025, 2.664496, 17.990922], [3.550062, 3.911855, 16.736356], [2.469362, 2.663906, 15.48186], [2.470554, 2.663698, 13.751247], [1.930082, 4.220628, 13.242863], [1.390294, 1.417728, 20.230622], [-1.850765, 6.406389, 19.723277], [-1.850971, 6.406411, 17.990879], [3.010228, 1.105299, 16.736247], [-1.849683, 6.405954, 15.478884], [-1.850301, 6.40563, 13.747247], [1.391877, 1.416615, 13.239004], [-0.230583, 6.094204, 20.230748], [0.310068, 4.535431, 19.723693], [0.309736, 4.535441, 17.991509], [1.390015, 5.782527, 16.73665], [0.310132, 4.535688, 15.479576], [0.309605, 4.535272, 13.748345], [-0.229185, 6.094635, 13.238748], [-0.769737, 3.287681, 20.230658], [-0.230008, 1.729199, 19.722933], [-0.22981, 1.728992, 17.990941], [0.849859, 2.976322, 16.736081], [-0.229606, 1.729439, 15.478244], [-0.229717, 1.729121, 13.746085], [-0.771609, 3.289701, 13.241514], [6.25096, 0.481763, 20.231035], [3.010757, 5.470473, 19.723656], [3.010462, 5.470835, 17.991057], [0.309822, 0.170045, 16.735236], [3.008961, 5.471232, 15.480167], [3.008564, 5.470056, 13.748981], [6.25077, 0.482065, 13.239496], [-2.930031, 5.158612, 20.231087], [5.170786, 3.599638, 19.723102], [5.170691, 3.599774, 17.991103], [-1.310094, 4.84742, 16.736443], [5.170947, 3.600543, 15.482663], [5.171, 3.600812, 13.752934], [-2.93276, 5.157974, 13.245055]]}}, "notes_on_the_results": {"warnings": ["One barrier is too near zero for this method to settle the type of alignment."]}, "run_times": ["r²SCAN+rVV10 relaxation of a free sheet in VASP, on 9×9 k-points (3 atoms): 398 s on 16 vCPUs (AMD EPYC).", "r²SCAN and HSE06 bands of a free sheet in VASP, on 12×12 k-points (3 atoms): 125 s on 16 vCPUs (Intel Xeon).", "r²SCAN bands of a free sheet with spin–orbit coupling in VASP, on 24×24 k-points (3 atoms): 272 s on 16 vCPUs (AMD EPYC).", "r²SCAN+rVV10 relaxation of a free sheet in VASP, on 11×11 k-points (7 atoms): 274 s on 16 vCPUs (AMD EPYC).", "r²SCAN and HSE06 bands of a free sheet in VASP, on 18×18 k-points (7 atoms): 652 s on 16 vCPUs (AMD EPYC).", "r²SCAN bands of a free sheet with spin–orbit coupling in VASP, on 36×36 k-points (7 atoms): 865 s on 16 vCPUs (AMD EPYC).", "r²SCAN+rVV10 search for the stack's spacing in VASP, on 3×3 k-points (61 atoms): 1,492 s on 16 vCPUs (AMD EPYC).", "r²SCAN+rVV10 relaxation of the stack in VASP, on 3×3 k-points (61 atoms): 1,554 s on 16 vCPUs (AMD EPYC).", "r²SCAN+rVV10 energy and dipole of the stack in VASP, on 3×3 k-points (61 atoms): 608 s on 16 vCPUs (Intel Xeon).", "r²SCAN+rVV10 energy and dipole of the stack's lower sheet in VASP, on 3×3 k-points (12 atoms): 206 s on 16 vCPUs (Intel Xeon).", "r²SCAN+rVV10 energy and dipole of the stack's upper sheet in VASP, on 3×3 k-points (49 atoms): 458 s on 16 vCPUs (Intel Xeon)."]}